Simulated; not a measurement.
{"formula": "Y3NiZn3Ge2", "space_group": "P-62m", "property": "surface energy and work function", "of": {"face": "(0 0 0 1)", "terminations": ["Zn3Ge2, with Y3Ni at 2.11 Å beneath it as cut", "Y3Ni, with Zn3Ge2 at 2.11 Å beneath it as cut"]}, "method": {"name": "r²SCAN on a slab", "program": "dft", "known_error": "In our r²SCAN tests, work functions were 0.2 eV too low on average and up to 0.7 (37 faces of 16 crystals), and five elements' mean surface energies within 21% of measurement; compounds' are untested."}, "notes": ["The slab has no spin, so any moment that Ni would take up at the face is left out.", "The surface stress is rough: in our test on one face of a metal, it went from 0.8 to 1.9 N/m with the mesh and the thickness.", "The cut breaks 22.3 Y–Zn (3.19 to 3.29 Å), 14.9 Y–Ge (2.96 Å) and 7.4 Ni–Zn (2.62 Å) bonds per nm², for the two new faces together.", "The slab's two sides differ, so its energy and stress are their means, and any pair of numbers is in the order of the terminations.", "The slab is bare and stoichiometric. A learned potential (PET-OMat) chose its cut and starting positions, from which r²SCAN relaxed it, with its middle held. A reconstruction may have been missed, and no other thickness was tried."], "values": {"mean_surface_energy_J_per_m2": 1.78, "work_function_eV": [4.84, 3.57], "mean_tensile_surface_stress_averaged_over_directions_N_per_m": 0.5, "outer_atoms_move_out_from_slab_middle_A": [{"Zn": -0.22, "Ge": 0.03}, {"Y": 0.01, "Ni": -0.41}]}, "structure": {"cell": {"a": 6.829, "c": 4.211}, "sites": [["Y", "3f", 0.403, 0, 0], ["Ni", "1a", 0, 0, 0], ["Zn", "3g", 0.7729, 0, 0.5], ["Ge", "2d", "1/3", "2/3", 0.5]], "relaxed_in": "r²SCAN", "starting_structure": "a calculated one, made by putting other elements into a structure from the Materials Project or the Crystallography Open Database and relaxing it with the learned potential PET-OMat", "slab": {"atoms": 27, "thickness_A": 12.6, "surface_cell": {"a": 6.83, "b": 6.83, "gamma": 120.0}}}, "ground_state": {"method": "r²SCAN", "program": "dft", "energy_above_hull_meV_per_atom": 0, "magnetic_order": "none"}, "run_times": {"this_property": ["The learned potential PET-OMat, first guess at the structure, which DFT may not use (9 atoms): 8 s on 4 vCPUs (AMD EPYC).", "The learned potential PET-OMat, screening and relaxations of candidate slabs, 3 runs (at most 112 atoms): from 21 s (1 face) to 4.0 min (11 faces) on 16 vCPUs (AMD EPYC), summing to 5.3 min.", "r²SCAN relaxation in a fixed cell, 2 runs (27 atoms, cell with vacuum): 2.7 min (36 k-points, 5 steps) and 3.6 min (54 k-points, 6 steps) on 4 vCPUs (Intel Xeon 6975P-C).", "r²SCAN single point (27 atoms, 65 k-points, cell with vacuum): 59 s on 16 vCPUs (AMD EPYC).", "r²SCAN single point, 3 runs: from 1.8 min (9 atoms, 1,144 k-points) to 3.1 min (27 atoms, 104 k-points, cell with vacuum) on 4 vCPUs (Intel Xeon 6975P-C), summing to 6.8 min.", "r²SCAN relaxation in a fixed cell (27 atoms, 36 k-points, cell with vacuum, 5 steps): 21 s on 16 vCPUs (AMD EPYC).", "r²SCAN single point (27 atoms, 64 k-points, cell with vacuum): 29 s on 16 vCPUs (Intel Xeon).", "r²SCAN single point (9 atoms, 1,024 k-points): 41 s on 4 vCPUs (Intel Xeon).", "Together these used 2.8 vCPU-hours.", "These runs were for 3 cuts of its faces together."]}}